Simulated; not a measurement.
{"formula": "Sr3CaNi2W2O12", "space_group": "P1", "property": "electric field gradients and quadrupole couplings", "method": {"name": "r²SCAN+U (U = 2.4 eV on Ni and 3 eV on W)", "program": "our DFT code", "known_error": "In our tests on 74 crystals, none a known magnet or with a U, 83 quadrupole couplings lay typically 10% from the measured ones, but small ones can be far off, and in four salts with nearly degenerate d orbitals Fe's Mössbauer splittings were mostly 1.6 to 3 times too large."}, "notes": ["The gradients are for atoms at rest. Vzz is the tensor's principal value of largest size. A coupling is the size of eQVzz/h, for the isotope's tabulated quadrupole moment Q (Stone, IAEA, INDC(NDS)-0833, 2021). A site's number counts its element's sites in the structure's order.", "Spin–orbit coupling is left out, which can move the gradients at and beside W. In our tests it moved some heavy elements' by next to nothing, and Bi's in Bi₂Se₃ by over half.", "We haven't compared a gradient at W1 and W2 with measurement, so the known error doesn't cover it.", "The gradients are those of the magnetic state, whose order, uneven filling of the orbitals or slight distortion can give a site a gradient or an asymmetry that the structure's symmetry forbids. Where it makes a site's atoms differ, the largest is given. An NQR line leaves out the hyperfine field of that order, which would split it.", "The remaining notes are on the crystal's structure and ground state.", "In our tests on oxides of divalent Mn or Ni, the gap in r²SCAN with a U was mostly too narrow, by up to 1.8 eV.", "r²SCAN+U can choose the wrong magnetic order, or give one to a crystal that really has none."], "caution": "Some of these results are doubtful; see the notes after them.", "values": {"sites": {"Sr1": {"Vzz_1e21_V_per_m2": 2.83, "asymmetry": 0.72, "isotope": "87Sr", "quadrupole_coupling_size_MHz": 20.9, "highest_NQR_line_MHz": 3.33}, "Sr2": {"Vzz_1e21_V_per_m2": 2.64, "asymmetry": 0.78, "isotope": "87Sr", "quadrupole_coupling_size_MHz": 19.5, "highest_NQR_line_MHz": 3.08}, "Sr3": {"Vzz_1e21_V_per_m2": -4.98, "asymmetry": 0.72, "isotope": "87Sr", "quadrupole_coupling_size_MHz": 36.7, "highest_NQR_line_MHz": 5.85}, "Ca": {"Vzz_1e21_V_per_m2": -2.5, "asymmetry": 0.39, "isotope": "43Ca", "quadrupole_coupling_size_MHz": 2.46, "highest_NQR_line_MHz": 0.52}, "Ni1": {"Vzz_1e21_V_per_m2": -0.61, "asymmetry": 0.91, "isotope": "61Ni", "quadrupole_coupling_size_MHz": 2.4, "highest_NQR_line_MHz": 1.35}, "Ni2": {"Vzz_1e21_V_per_m2": 0.47, "asymmetry": 0.57, "isotope": "61Ni", "quadrupole_coupling_size_MHz": 1.84, "highest_NQR_line_MHz": 0.97}, "W1": {"Vzz_1e21_V_per_m2": -2.49, "asymmetry": 0.68}, "W2": {"Vzz_1e21_V_per_m2": -2.59, "asymmetry": 0.06}, "O1": {"Vzz_1e21_V_per_m2": 3.23, "asymmetry": 0.35, "Vzz_axis": "along c (along its bonds to Ni and W)", "isotope": "17O", "quadrupole_coupling_size_MHz": 2.0, "highest_NQR_line_MHz": 0.586}, "O2": {"Vzz_1e21_V_per_m2": 3.1, "asymmetry": 0.49, "Vzz_axis": "towards a neighbouring Ni", "isotope": "17O", "quadrupole_coupling_size_MHz": 1.92, "highest_NQR_line_MHz": 0.552}, "O3": {"Vzz_1e21_V_per_m2": 3.09, "asymmetry": 0.37, "Vzz_axis": "along its bonds to Ni and W", "isotope": "17O", "quadrupole_coupling_size_MHz": 1.91, "highest_NQR_line_MHz": 0.56}, "O4": {"Vzz_1e21_V_per_m2": 3.18, "asymmetry": 0.26, "Vzz_axis": "towards a neighbouring Ni", "isotope": "17O", "quadrupole_coupling_size_MHz": 1.97, "highest_NQR_line_MHz": 0.582}, "O5": {"Vzz_1e21_V_per_m2": 3.03, "asymmetry": 0.05, "Vzz_axis": "towards a neighbouring Ni", "isotope": "17O", "quadrupole_coupling_size_MHz": 1.87, "highest_NQR_line_MHz": 0.562}, "O6": {"Vzz_1e21_V_per_m2": 3.37, "asymmetry": 0.27, "Vzz_axis": "towards a neighbouring Ni", "isotope": "17O", "quadrupole_coupling_size_MHz": 2.08, "highest_NQR_line_MHz": 0.616}, "O7": {"Vzz_1e21_V_per_m2": 3.24, "asymmetry": 0.3, "Vzz_axis": "towards a neighbouring Ni", "isotope": "17O", "quadrupole_coupling_size_MHz": 2.01, "highest_NQR_line_MHz": 0.593}, "O8": {"Vzz_1e21_V_per_m2": 3.32, "asymmetry": 0.36, "Vzz_axis": "along its bonds to Ni and W", "isotope": "17O", "quadrupole_coupling_size_MHz": 2.05, "highest_NQR_line_MHz": 0.601}, "O9": {"Vzz_1e21_V_per_m2": 3.14, "asymmetry": 0.41, "Vzz_axis": "along its bonds to Ni and W", "isotope": "17O", "quadrupole_coupling_size_MHz": 1.94, "highest_NQR_line_MHz": 0.566}, "O10": {"Vzz_1e21_V_per_m2": 3.16, "asymmetry": 0.45, "Vzz_axis": "towards a neighbouring Ni", "isotope": "17O", "quadrupole_coupling_size_MHz": 1.96, "highest_NQR_line_MHz": 0.566}, "O11": {"Vzz_1e21_V_per_m2": 3.31, "asymmetry": 0.55, "Vzz_axis": "towards a neighbouring Ni", "isotope": "17O", "quadrupole_coupling_size_MHz": 2.05, "highest_NQR_line_MHz": 0.584}, "O12": {"Vzz_1e21_V_per_m2": 3.05, "asymmetry": 0.17, "Vzz_axis": "towards a neighbouring Ni", "isotope": "17O", "quadrupole_coupling_size_MHz": 1.89, "highest_NQR_line_MHz": 0.563}}}, "structure": {"cell": {"a": 5.553, "b": 5.56, "c": 7.855, "alpha": 90.08, "beta": 90.03, "gamma": 90}, "sites": [["Sr", "1a", 0, 0, 0], ["Sr", "1a", 0.009, 0.0439, 0.5013], ["Sr", "1a", 0.5072, 0.5047, 0.0009], ["Ca", "1a", 0.5015, 0.5581, 0.4992], ["Ni", "1a", 0.0055, 0.5227, 0.7491], ["Ni", "1a", 0.5053, 0.0252, 0.2519], ["W", "1a", 0.0039, 0.523, 0.2538], ["W", "1a", 0.5072, 0.0241, 0.748], ["O", "1a", 0.0574, 0.5174, 0.0118], ["O", "1a", 0.2194, 0.7913, 0.2767], ["O", "1a", 0.2373, 0.81, 0.7276], ["O", "1a", 0.2786, 0.3185, 0.2933], ["O", "1a", 0.3039, 0.2991, 0.7086], ["O", "1a", 0.4516, 0.0422, 0.9896], ["O", "1a", 0.5579, 0.9927, 0.5085], ["O", "1a", 0.7178, 0.7543, 0.7816], ["O", "1a", 0.7388, 0.7382, 0.2201], ["O", "1a", 0.7782, 0.233, 0.7716], ["O", "1a", 0.7967, 0.2511, 0.2277], ["O", "1a", 0.9328, 0.5263, 0.4924]], "relaxed_in": "r²SCAN+U (U = 2.4 eV on Ni and 3 eV on W)", "starting_structure": "a calculated one from the Materials Project"}, "ground_state": {"method": "r²SCAN+U", "program": "our DFT code", "energy_above_hull_meV_per_atom": 10, "magnetic_order": "antiferromagnetic"}, "notes_on_the_results": {"notes": ["By Löwdin's projections, O11's p orbital along the axis of Vzz holds 1.63 electrons, and the two across it 1.69 each on average; O6's p orbital along the axis of Vzz holds 1.63 electrons, and the two across it 1.69 each on average; O8's p orbital along the axis of Vzz holds 1.63 electrons, and the two across it 1.69 each on average. These counts move charge from anions to cations, so they compare only between sites with like neighbours, and to about 0.03 electron. In our tests an imbalance of under 0.2 electron followed the gradient poorly.", "The gradient at Ni1 and Ni2 is less sure than the known error says. In our repeats of gradients over 0.3 × 10²¹ V/m² that passed our other checks, our DFT code's and VASP's sizes differed by over a quarter at 17 of 48 sites of Ni and 12 of 44 of Ir, against 4% of all others.", "Where the asymmetry is near 1, Vzz's sign and axis say little."]}, "run_times": {"this_property": ["Our DFT code, r²SCAN+U single point with electric field gradients (40 atoms, 90 k-points, spin-polarised): 3.5 min on 16 vCPUs (AMD EPYC).", "Our DFT code, r²SCAN+U single point (40 atoms, 90 k-points, spin-polarised): 4.6 min on 16 vCPUs (AMD EPYC).", "Together these used 2.2 vCPU-hours."]}}